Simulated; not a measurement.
{"formula": "Zn2Te2O7", "space_group": "P1", "property": "effective masses", "method": {"name": "r²SCAN without spin–orbit coupling or phonons, as the bare bands' conductivity masses, averaged over each edge's carriers at 300 K", "program": "The DFT code and BoltzTraP2 26.3.1", "known_error": "We have no test on bands as narrow as its holes', whose masses depend strongly on the functional, and whose real carriers often hop as small polarons, while in our tests the electrons' masses of 12 semiconductors were 8% off HSE06's."}, "notes": ["A carrier's mass is the harmonic mean over directions.", "The distance to the next band is the least at one k-point, among the states within 0.1 eV of the edge.", "Coordinates of k are in the reciprocal axes of the conventional cell.", "The remaining notes are on the crystal's structure and ground state.", "The gap of an oxide of Zn, Cd, In or tetravalent Sn in r²SCAN is often half the real one."], "values": {"electron_mass_mₑ": 1.1, "electron_masses_by_direction_mₑ": {"at 13° from [1−10]": 0.68, "at 18° from [110]": 0.94, "at 8° from c": 5.6}, "electron_density_of_states_mass_mₑ": 1.5, "effective_density_of_conduction_states_at_300_K_per_cm3": 4.4e+19, "conduction_bottom_at": "Γ", "distance_to_the_next_conduction_band_eV": 1.45, "hole_mass_mₑ": 6.7, "hole_masses_by_direction_mₑ": {"at 6° from [1−10]": 3.1, "at 6° from [11−1]": 14, "at 18° from [111]": 19}, "hole_density_of_states_mass_mₑ": 8.3, "effective_density_of_valence_states_at_300_K_per_cm3": 6e+20, "valence_top_at": "near k = (0.4, 0.33, −0.56)", "distance_to_the_next_valence_band_eV": 0.19}, "structure": {"cell": {"a": 5.265, "b": 5.354, "c": 10.575, "alpha": 97.47, "beta": 90.92, "gamma": 93.47}, "sites": [["Zn", "1a", 0, 0, 0], ["Zn", "1a", 0.1042, 0.6268, 0.2624], ["Zn", "1a", 0.4965, 0.0286, 0.7949], ["Zn", "1a", 0.6152, 0.7239, 0.4783], ["Te", "1a", 0.194, 0.0957, 0.514], ["Te", "1a", 0.4019, 0.5307, 0.0059], ["Te", "1a", 0.6158, 0.22, 0.2589], ["Te", "1a", 0.9386, 0.5652, 0.7526], ["O", "1a", 0.1096, 0.2694, 0.679], ["O", "1a", 0.1253, 0.7158, 0.0823], ["O", "1a", 0.2549, 0.6762, 0.8399], ["O", "1a", 0.273, 0.2083, 0.9313], ["O", "1a", 0.3136, 0.8567, 0.3794], ["O", "1a", 0.3415, 0.3788, 0.1802], ["O", "1a", 0.3695, 0.3622, 0.4509], ["O", "1a", 0.4174, 0.9348, 0.6151], ["O", "1a", 0.7026, 0.3593, 0.8222], ["O", "1a", 0.7766, 0.5379, 0.3232], ["O", "1a", 0.7936, 0.8501, 0.8486], ["O", "1a", 0.7872, 0.2118, 0.1036], ["O", "1a", 0.866, 0.0558, 0.4468], ["O", "1a", 0.8978, 0.6748, 0.5978]], "relaxed_in": "r²SCAN", "starting_structure": "a calculated one from the Alexandria database"}, "ground_state": {"method": "r²SCAN", "program": "dft", "energy_above_hull_meV_per_atom": 85, "magnetic_order": "none"}, "run_times": {"this_property": ["r²SCAN single point with band energies, 5 runs (22 atoms, 36 k-points): from 21 s (bands at 91 k-points) to 67 s (bands at 320 k-points) on 16 vCPUs (AMD EPYC), summing to 3.9 min.", "r²SCAN single point with band energies (22 atoms, 36 k-points, bands at 1 k-point): 17 s on 4 vCPUs (AMD EPYC).", "BoltzTraP2, band interpolation and Boltzmann transport (22 atoms, 4 bands, 617 irreducible k-points): 7 s on 4 vCPUs (AMD EPYC).", "Together these used 65 vCPU-minutes."]}}